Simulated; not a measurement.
{"material": "amorphous SiO₂/largely crystalline HfO₂ with an oxide layer of 75% In and 25% Ca", "family": "dipole layers between amorphous silica and largely crystalline hafnia", "design": {"dopant": "Ca", "codopant": "In", "share": 75}, "added_cations_1e14_per_cm2": {"Ca": 1.81, "In": 5.44}, "method": "Learned potentials made this structure. NEP89 quenched the two films, and PET-MAD relaxed them, and then, with every mass set to 25 u, melted the middle of the stack at 5000 K, held it at 3200 K for 4.5 ps, cooled it to 1400 K in 9 ps and then to 100 K, and relaxed it. r²SCAN at 500 eV (PAW, Γ point, dipole correction) then relaxed it for up to 12 steps, towards 0.12 eV/Å. Atoms tagged 0 stayed where the potentials put them, and those tagged 2 moved as one body. The undoped stacks' and crystalline oxides' values were calculated beforehand in the DFT code, with the same PAW files. A threshold shift is the vacuum step of a blank, which is the same stack with a layer of HfO₂, less this stack's.", "check_against_measurements": "This method missed its check: for six elements, differences between mean shifts were 0.32 V off, where 0.25 was allowed and predicting no change gives 0.44. That supports a large change's direction, and not its size. The other quantities are unchecked. No measured shift was compared for Ca. No measured shift was compared for In.", "limits": "There is no silicon channel, gate metal or fixed charge, and the layer was put at the interface by hand. The potentials have no explicit long-range electrostatics. PET-MAD's energies favour large dipoles more than r²SCAN's do, so it probably exaggerates differences between layers. The slab's free faces can set its gap. The melt's height is fixed by an assumed volume for each oxide, which the added thickness mostly repeats.", "note": "This is one small glass. Its step scatters from glass to glass by 0.6 to 1.2 V, depending on the layer, so only the mean of many is a prediction. A state's shares are as the DFT code divides it among the atoms, and another division would give other shares.", "zero_of_the_shifts": "The blank only adds HfO₂ to HfO₂, which should shift nothing, yet its vacuum step lies 0.26 ± 0.05 V from that of the stack with no layer, for an unknown cause. So the zero of these shifts is unsure by about that much, and those from the blank were mostly more negative than the measured ones.", "threshold_shift_of_all_cells_V": {"mean": -0.485, "standard_error": 0.079, "cells": 127, "mean_from_the_stack_with_no_layer": -0.219}, "r2SCAN": {"vacuum_step_hafnia_less_silica_eV": -0.971, "slab_gap_eV": 2.67, "highest_filled_state_shares": {"O": 0.94, "Si": 0.0, "Hf": 0.04, "In": 0.0, "Ca": 0.01}, "lowest_empty_state_shares": {"O": 0.52, "Si": 0.03, "Hf": 0.04, "In": 0.4, "Ca": 0.0}, "threshold_shift_V": -0.549, "largest_force_left_eV_per_angstrom": 0.108, "dopants": {"Ca": {"effective_coordination_number": 5.25, "oxygen_bond_angstrom": 2.422, "share_of_its_oxygens_on_Si": 0.18, "share_of_its_oxygens_on_Hf": 1.0}, "In": {"effective_coordination_number": 4.51, "oxygen_bond_angstrom": 2.121, "share_of_its_oxygens_on_Si": 0.43, "share_of_its_oxygens_on_Hf": 0.61}}, "Si_O_Si_bridges": 43, "oxygens_on_one_Si": 10, "O_O_bonds": 0}, "structure_from_the_learned_potentials": {"cell_angstrom": [10.5, 10.5, 29.0], "elements": "O Si O Si O O O Si O O Si Si O O Si Si O Si O Si O O O O O O Si O O Si Si O Si O O O O O O O O O Si O Si Si Si Si O O O O O O O O Si Si O O O O Si Si O O Si O O O O Si O O Hf O Hf O O O O O O O Hf Hf O Hf O O O O O O O O O O O Hf O Hf O O O Hf Hf O Hf O Hf O O O O Hf O O O O O Hf Hf Hf O Hf O Hf O O O O O Hf Hf O Hf Hf Hf O Hf O Hf O In Ca In O O Ca O O O In In O O In O O O O In", "tags": "1001101011100111000101100011100111001000000110010111100010001011001111101211211111111112221221112222222121112221222121212221111122212112222111221111111111111111111", "positions_angstrom": [[4.894, 2.376, 14.759], [8.084, 5.656, 6.596], [2.458, 1.23, 7.792], [0.83, 1.542, 12.009], [4.081, 6.316, 9.998], [4.621, 7.228, 5.501], [2.584, 2.966, 9.811], [8.967, 0.831, 7.18], [3.485, 6.975, 12.728], [6.166, 1.574, 12.539], [3.058, 3.379, 11.288], [7.81, 8.662, 6.797], [7.625, 8.585, 8.431], [8.307, 6.657, 10.557], [3.033, 6.376, 11.261], [6.624, 9.234, 9.529], [8.011, 5.58, 8.224], [2.859, 3.557, 5.763], [8.404, 7.239, 6.269], [7.056, 7.155, 11.418], [5.014, 1.647, 7.239], [7.779, 8.319, 12.414], [9.976, 2.498, 11.94], [6.356, 9.006, 6.165], [0.539, 3.223, 7.961], [4.599, 8.04, 7.964], [6.06, 2.592, 11.277], [9.52, 4.4, 10.172], [6.303, 6.071, 12.27], [5.016, 5.669, 5.915], [3.93, 6.607, 8.391], [6.073, 8.035, 10.46], [1.229, 7.392, 9.21], [2.561, 4.867, 11.549], [9.648, 1.973, 6.232], [4.716, 5.544, 7.493], [0.985, 0.796, 10.552], [10.43, 6.488, 8.948], [6.643, 5.344, 5.831], [5.637, 10.237, 8.754], [2.336, 6.854, 8.148], [2.965, 3.714, 7.374], [6.07, 1.26, 8.386], [7.45, 3.379, 11.299], [2.727, 6.416, 14.147], [10.417, 3.417, 6.442], [4.815, 8.59, 6.435], [8.421, 9.726, 11.734], [9.85, 0.458, 8.475], [9.752, 9.491, 10.875], [7.374, 10.227, 10.612], [2.233, 2.379, 12.282], [1.759, 7.217, 10.734], [3.967, 4.629, 5.168], [7.546, 1.38, 7.738], [0.984, 8.976, 9.04], [6.174, 1.489, 14.162], [3.644, 0.997, 6.65], [3.87, 9.921, 6.22], [9.304, 4.615, 6.211], [4.652, 3.366, 11.539], [1.226, 3.705, 5.459], [9.068, 5.77, 9.446], [8.998, 3.774, 11.579], [8.76, 9.914, 6.392], [3.258, 1.998, 5.403], [0.14, 10.202, 9.685], [2.533, 7.644, 15.208], [5.904, 2.075, 9.756], [8.956, 4.788, 12.792], [0.643, 0.618, 13.301], [2.073, 2.758, 8.327], [1.369, 2.138, 17.885], [3.251, 9.155, 22.01], [10.157, 6.083, 19.713], [8.108, 5.486, 19.576], [1.499, 8.041, 22.296], [1.481, 2.625, 20.271], [8.902, 7.432, 14.966], [3.569, 3.1, 17.077], [7.537, 2.033, 14.962], [8.385, 2.777, 20.195], [5.052, 2.776, 20.08], [9.967, 7.013, 17.933], [0.237, 3.796, 16.941], [3.43, 6.62, 19.635], [8.003, 0.083, 18.75], [10.249, 0.128, 23.398], [8.498, 4.226, 23.825], [4.997, 4.225, 23.832], [1.45, 7.173, 19.963], [8.501, 1.42, 23.773], [1.501, 9.48, 23.822], [5.056, 8.047, 20.153], [3.232, 7.727, 17.934], [1.392, 5.401, 16.701], [10.248, 9.155, 22.009], [8.498, 9.477, 23.824], [4.998, 6.668, 23.775], [3.25, 5.375, 23.401], [10.246, 1.378, 21.814], [3.251, 0.124, 23.401], [1.496, 6.669, 23.767], [0.13, 0.084, 19.218], [1.495, 1.421, 23.771], [10.176, 2.068, 19.488], [9.324, 9.133, 18.45], [2.731, 0.208, 16.113], [6.749, 0.126, 23.401], [3.251, 3.906, 22.01], [8.497, 2.79, 22.299], [0.717, 2.649, 15.247], [6.745, 3.906, 22.011], [3.251, 1.378, 21.818], [4.999, 9.476, 23.828], [1.568, 7.339, 16.958], [6.744, 6.629, 21.819], [3.363, 0.657, 19.006], [6.746, 9.157, 22.009], [0.607, 9.123, 17.247], [10.248, 6.628, 21.814], [8.498, 8.041, 22.298], [6.747, 5.374, 23.402], [1.823, 0.193, 17.908], [2.978, 4.806, 19.223], [7.69, 9.067, 14.576], [6.119, 7.976, 15.051], [7.535, 1.218, 17.127], [1.502, 4.227, 23.824], [3.25, 6.629, 21.817], [5.002, 1.419, 23.777], [9.29, 4.771, 15.961], [8.5, 6.666, 23.768], [3.136, 2.824, 19.123], [6.811, 7.115, 19.616], [10.25, 3.904, 22.009], [4.999, 8.038, 22.3], [1.5, 2.79, 22.297], [10.25, 5.375, 23.398], [10.469, 4.287, 18.943], [6.75, 3.882, 19.574], [5.555, 5.581, 19.234], [4.998, 2.788, 22.301], [6.747, 1.38, 21.817], [5.644, 6.207, 14.142], [5.533, 0.272, 19.642], [2.76, 2.098, 15.353], [8.511, 10.472, 13.159], [6.525, 5.304, 15.787], [4.623, 9.392, 16.132], [6.046, 10.426, 14.54], [1.328, 5.801, 13.725], [8.647, 10.28, 15.954], [5.28, 3.842, 16.327], [8.131, 6.356, 16.658], [3.854, 5.356, 14.714], [9.341, 2.246, 17.571], [9.649, 1.292, 14.562], [8.73, 8.007, 20.131], [5.788, 0.393, 17.383], [7.407, 7.898, 17.853], [6.695, 3.101, 17.764], [9.921, 5.749, 14.212]]}, "structure_after_r2SCAN": {"cell_angstrom": [10.5, 10.5, 29.0], "elements": "O Si O Si O O O Si O O Si Si O O Si Si O Si O Si O O O O O O Si O O Si Si O Si O O O O O O O O O Si O Si Si Si Si O O O O O O O O Si Si O O O O Si Si O O Si O O O O Si O O Hf O Hf O O O O O O O Hf Hf O Hf O O O O O O O O O O O Hf O Hf O O O Hf Hf O Hf O Hf O O O O Hf O O O O O Hf Hf Hf O Hf O Hf O O O O O Hf Hf O Hf Hf Hf O Hf O Hf O In Ca In O O Ca O O O In In O O In O O O O In", "tags": "1001101011100111000101100011100111001000000110010111100010001011001111101211211111111112221221112222222121112221222121212221111122212112222111221111111111111111111", "positions_angstrom": [[4.643, 2.221, 14.468], [8.084, 5.656, 6.596], [2.458, 1.23, 7.792], [0.802, 1.509, 11.982], [4.073, 6.287, 9.986], [4.621, 7.228, 5.501], [2.561, 2.929, 9.824], [8.967, 0.831, 7.18], [3.499, 6.966, 12.69], [6.044, 1.427, 12.357], [3.046, 3.38, 11.285], [7.81, 8.662, 6.797], [7.625, 8.585, 8.431], [8.324, 6.666, 10.532], [3.011, 6.368, 11.235], [6.615, 9.224, 9.52], [8.011, 5.58, 8.224], [2.859, 3.557, 5.763], [8.404, 7.239, 6.269], [7.029, 7.105, 11.356], [5.014, 1.647, 7.239], [7.717, 8.279, 12.357], [9.935, 2.409, 11.847], [6.356, 9.006, 6.165], [0.539, 3.223, 7.961], [4.599, 8.04, 7.964], [6.027, 2.578, 11.23], [9.469, 4.355, 10.132], [6.285, 5.977, 12.145], [5.016, 5.669, 5.915], [3.93, 6.607, 8.391], [6.05, 8.008, 10.412], [1.226, 7.394, 9.202], [2.526, 4.86, 11.515], [9.648, 1.973, 6.232], [4.716, 5.544, 7.493], [1.016, 0.76, 10.542], [10.43, 6.488, 8.948], [6.643, 5.344, 5.831], [5.637, 10.237, 8.754], [2.336, 6.854, 8.148], [2.965, 3.714, 7.374], [6.07, 1.26, 8.386], [7.432, 3.317, 11.346], [2.53, 6.434, 14.045], [10.417, 3.417, 6.442], [4.815, 8.59, 6.435], [8.403, 9.676, 11.715], [9.85, 0.458, 8.475], [9.75, 9.484, 10.872], [7.376, 10.208, 10.59], [2.211, 2.379, 12.305], [1.767, 7.238, 10.713], [3.967, 4.629, 5.168], [7.546, 1.38, 7.738], [0.984, 8.976, 9.04], [5.947, 1.333, 13.974], [3.644, 0.997, 6.65], [3.87, 9.921, 6.22], [9.304, 4.615, 6.211], [4.637, 3.387, 11.521], [1.226, 3.705, 5.459], [9.073, 5.757, 9.442], [8.986, 3.734, 11.56], [8.76, 9.914, 6.392], [3.258, 1.998, 5.403], [0.136, 10.19, 9.68], [2.444, 7.592, 15.17], [5.878, 2.145, 9.691], [9.031, 4.727, 12.767], [0.674, 0.624, 13.309], [2.073, 2.758, 8.327], [1.014, 2.063, 17.61], [2.968, 9.232, 21.646], [9.799, 6.085, 19.362], [7.747, 5.511, 18.926], [1.216, 8.117, 21.932], [1.182, 2.662, 19.92], [8.651, 7.324, 14.871], [3.121, 2.943, 16.659], [7.299, 1.868, 14.792], [8.109, 2.863, 19.841], [4.726, 2.815, 19.743], [9.626, 7.036, 17.611], [-0.05, 3.746, 16.664], [3.274, 6.524, 19.284], [7.711, 0.113, 18.553], [9.966, 0.204, 23.034], [8.215, 4.302, 23.461], [4.714, 4.301, 23.468], [1.166, 6.982, 19.267], [8.218, 1.496, 23.41], [1.218, 9.556, 23.458], [4.8, 8.14, 19.813], [3.114, 7.7, 17.685], [0.898, 5.47, 16.119], [9.965, 9.232, 21.645], [8.214, 9.554, 23.46], [4.715, 6.745, 23.411], [2.967, 5.452, 23.037], [9.963, 1.455, 21.45], [2.968, 0.201, 23.037], [1.213, 6.746, 23.403], [-0.168, 0.017, 18.839], [1.212, 1.497, 23.407], [9.88, 1.99, 19.163], [8.989, 9.167, 17.945], [2.472, 0.143, 15.806], [6.466, 0.202, 23.037], [2.968, 3.982, 21.646], [8.214, 2.866, 21.935], [0.43, 2.657, 14.966], [6.462, 3.983, 21.647], [2.968, 1.455, 21.455], [4.716, 9.553, 23.464], [1.301, 7.261, 16.914], [6.46, 6.706, 21.455], [3.07, 0.634, 18.705], [6.463, 9.234, 21.645], [0.415, 9.047, 16.907], [9.965, 6.704, 21.45], [8.214, 8.117, 21.934], [6.464, 5.451, 23.039], [1.569, 0.15, 17.574], [2.751, 4.769, 18.67], [7.475, 8.913, 14.489], [5.879, 7.845, 14.826], [7.182, 1.193, 16.906], [1.218, 4.304, 23.46], [2.967, 6.705, 21.453], [4.719, 1.496, 23.413], [8.907, 4.604, 15.766], [8.217, 6.743, 23.404], [2.826, 2.777, 18.741], [6.522, 7.193, 19.259], [9.967, 3.98, 21.645], [4.716, 8.115, 21.936], [1.217, 2.866, 21.933], [9.967, 5.452, 23.034], [10.189, 4.306, 18.612], [6.435, 3.881, 19.225], [5.22, 5.613, 19.084], [4.715, 2.865, 21.937], [6.464, 1.457, 21.453], [5.367, 6.105, 13.913], [5.22, 0.205, 19.36], [2.43, 1.908, 14.807], [8.478, 10.389, 13.153], [6.146, 5.2, 15.602], [4.31, 9.208, 15.885], [5.839, 10.272, 14.326], [1.133, 6.132, 13.361], [8.426, 10.111, 15.958], [4.816, 3.77, 15.995], [7.773, 6.173, 16.491], [3.548, 5.212, 14.516], [9.041, 2.198, 17.246], [9.451, 1.243, 14.474], [8.404, 7.984, 19.784], [5.485, 0.284, 17.116], [7.075, 7.938, 17.479], [6.295, 3.037, 17.465], [9.9, 5.733, 14.253]]}, "run_times": ["melt and quench of 2 cells with the learned potential PET-MAD, 64 runs (163 atoms): 2,152 to 5,158 s each on 4 vCPUs (AMD EPYC, Intel Xeon).", "r²SCAN relaxation, 127 runs (163 atoms): 127 to 1,056 s each on 16 vCPUs (AMD EPYC, Intel Xeon).", "HSE06 single point, 4 runs (163 atoms): 449 to 488 s each on 16 vCPUs (AMD EPYC)."]}